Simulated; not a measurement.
{"formula": "Co2NbIn", "space_group": "Fm-3m", "property": "orbital make-up of the electronic states", "method": {"name": "r²SCAN, with Löwdin's projections of the states", "program": "our DFT code", "known_error": "In our tests on 61 crystals, our DFT code and VASP agreed within 0.05 eV on a centre and 1 point on a share nine times in ten, but another choice of orbitals often changes a share by 10 to 60% of itself, and typically moves a centre by 0.1 eV, or by 0.3 for an early metal's d and 0.7 for a metal's p."}, "notes": ["Our DFT code projects the states on free atoms' orbitals, made orthogonal by Löwdin's method, and our own script averages over energy, so counts and shares are approximate.", "A shell's centre is the mean energy of the middle 80% of its filled states, over all its element's atoms, and its marks are the means around their 10% and 90% points. Its count includes its share of the bonds, so a formally empty shell has one too.", "Energies are from the Fermi level, and states are counted down to −12 eV, or −17 for Nb 4d, In 5s and In 5p. A shell may have gaps between its marks, so its centre is a mean and needn't be a level. Weight in a distant band can pull a mark far out, and the centre too.", "Densities of states are of both spins, and are converged to about 5%, except beside narrow peaks and in dips. Those at the Fermi level are averaged over about 0.1 eV, so beside a steep edge they take in its tail.", "The rest of the states lies in shells that aren't named, such as most elements' outer s, or in no orbital, as between the atoms. Most metals' empty p shells aren't projected on, so their neighbours' counts and shares take in part of that weight.", "These states are calculated without spin–orbit coupling, which would split In 5p.", "The remaining notes are on the crystal's structure and ground state.", "r²SCAN can give a metal moments that are too large, or that the real one lacks, and can choose the wrong order."], "values": {"filled_shells": {"Co 3d": {"electrons_per_atom": 7.8, "centre_eV": -1.97, "lower_mark_eV": -3.5, "upper_mark_eV": -0.7}, "Nb 4d": {"electrons_per_atom": 4.4, "centre_eV": -2.65, "lower_mark_eV": -5.2, "upper_mark_eV": -0.7}, "In 5s": {"electrons_per_atom": 1.1, "centre_eV": -6.98, "lower_mark_eV": -8.5, "upper_mark_eV": -3.5}, "In 5p": {"electrons_per_atom": 2.6, "centre_eV": -3.33, "lower_mark_eV": -5.7, "upper_mark_eV": -0.9}}, "states_at_the_fermi_level_per_eV_per_atom": 0.21, "mean_states_per_eV_per_atom_in_ranges_from_the_fermi_level": {"−1.5 to 0 eV": 1.12, "−0.3 to 0 eV": 0.4, "0 to 0.3 eV": 0.16, "0 to 1.5 eV": 0.63}, "shares_at_the_fermi_level_percent": {"Nb 4d": 44, "Co 3d": 38, "In 5p": 11, "the rest": 5}, "states_at_the_fermi_level_per_eV_per_atom_of_its_element": {"Co 3d": 0.16, "Nb 4d": 0.37, "In 5s": 0.004, "In 5p": 0.093}}, "structure": {"cell": {"a": 6.14}, "sites": [["Co", "8c", 0.25, 0.25, 0.25], ["Nb", "4a", 0, 0, 0], ["In", "4b", 0.5, 0.5, 0.5]], "relaxed_in": "r²SCAN", "starting_structure": "a calculated one from the Open Quantum Materials Database"}, "ground_state": {"method": "r²SCAN", "program": "our DFT code", "energy_above_hull_meV_per_atom": 0, "magnetic_order": "ferromagnetic"}, "notes_on_the_results": {"notes": ["Within 1.5 eV of the Fermi level the density of states, per eV and atom and averaged over about 0.1 eV, is highest (2.73) at +1.40 eV. Within 1.5 eV of the Fermi level it is lowest (0.13) at +0.35 eV."]}, "run_times": {"this_property": ["Our DFT code, r²SCAN single point with density of states (4 atoms, 10×10×10 k-mesh, 19×19×19 k-mesh for the density of states, spin-polarised): 33 s on 4 vCPUs (AMD EPYC)."]}}